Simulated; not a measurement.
{"formula": "Ti4TaCo", "space_group": "Cmmm", "property": "relaxed structure and formation energy", "method": {"name": "r²SCAN", "program": "dft", "known_error": "On magnetic metals in our tests, it missed measured formation enthalpies by 0.08 eV per atom and volumes by 2% on average. Its competing phases and elements may have used any of our builds. Put on one zero, their energies agreed within 0.13 meV per atom in nine of ten, but about one magnetic run in fifty ended in another state."}, "notes": ["A learned potential took the relaxation's first steps, and DFT finished it. No distortion of lower symmetry was looked for, except any that an order of spins or orbitals brings, so the crystal may be unstable against one.", "The values with spin–orbit coupling rest on a further run, with no atom moved and the spins started along c. All the others leave it out.", "The hull is built from a list of measured and predicted phases of these elements, in the same method. Most of those were relaxed by a learned potential and then loosely by DFT, which in a few left the potential's cell as it was.", "In our tests the cohesive energies of 22 transition metals missed by 0.4 eV per atom on average, and a compound carries its elements' errors in proportion.", "The states at the Fermi level are averaged over about 0.1 eV.", "A label such as Ti1 counts that element's sites, in the structure's order.", "The formation energy is relative to ω-Ti (lower in r²SCAN than its usual form), bcc Ta and ferromagnetic fcc Co (lower in r²SCAN than its usual form).", "Our list of phases has no other structure of this formula, so none was compared.", "r²SCAN puts the magnetic metals Cr, Fe and Co too low in energy beside many of their compounds, so one that has been made can seem unstable, most of all where that element is among its competing phases. In our tests, the formation energies of CoSb, Co₂P, Zr₂Co, HfCo₂, FeGe, FeSi and Cr₃Si lay about 0.1 to 0.2 eV per atom above measured ones, but those of Pt's alloys with Cr or Fe (CrPt₃, FePt, FePt₃ and Fe₃Pt) lay about as far below.", "r²SCAN can give a metal moments that are too large, or that the real one lacks, and can choose the wrong order."], "structure": {"cell": {"a": 4.573, "b": 13.939, "c": 3.027}, "sites": [["Ti", "4i", 0, 0.3566, 0], ["Ti", "4j", 0, 0.1801, 0.5], ["Ta", "2a", 0, 0, 0], ["Co", "2c", 0.5, 0, 0.5]], "relaxed_in": "r²SCAN", "before_relaxation": {"source": "a calculated one from the Alexandria database", "space_group": "Cmmm", "cell": {"a": 4.59, "b": 13.662, "c": 3.046}, "sites": [["Ti", "4i", 0, 0.3543, 0], ["Ti", "4j", 0, 0.1758, 0.5], ["Ta", "2a", 0, 0, 0], ["Co", "2c", 0.5, 0, 0.5]]}}, "values": {"formation_energy_eV_per_atom": -0.044, "energy_above_hull_meV_per_atom": 94, "cohesive_energy_eV_per_atom": 5.28, "band_gap_eV": 0.0, "states_at_fermi_level_per_eV_per_atom": 1.0, "unenhanced_sommerfeld_coefficient_mJ_per_K2_per_mol_of_atoms": 2.36, "density_g_per_cm3": 7.42, "volume_Å3_per_atom": 16.08, "magnetic_order": "ferromagnetic", "kind_of_order_is_decided_in_this_method": true, "net_moment_μB_per_formula_unit": 1.25, "formation_energy_with_spin_orbit_eV_per_atom": -0.047, "band_gap_with_spin_orbit_eV": 0.0, "states_at_fermi_level_with_spin_orbit_per_eV_per_atom": 1.01, "dimensions_of_bonding": 3, "is_polar": false, "nearest_neighbours_Å": {"Ti–Co": 2.51, "Ta–Co": 2.74, "Ti–Ti": 2.79}, "neighbours": {"Ti1": "2 Co at 2.51 Å (74° apart), 8 Ti (4 at 2.79, 2 at 2.89 and 2 at 3.03 Å) and 2 Ta at 3.04 Å [anticuboctahedron]", "Ti2": "10 Ti at 2.79 to 3.03 Å and 2 Ta at 2.93 Å", "Ta": "4 Co at 2.74 Å, 8 Ti (4 at 2.93 and 4 at 3.04 Å) and 2 Ta at 3.03 Å", "Co": "4 Ti at 2.51 Å and 4 Ta at 2.74 Å"}, "shortest_distances_of_other_pairs_Å": {"Co–Co": 3.03}, "lowest_mixture_of_other_formulas": [{"formula": "Ti", "share_of_atoms": 0.5}, {"formula": "TiCo", "space_group": "Pm-3m", "share_of_atoms": 0.333, "formation_energy_eV_per_atom": -0.408, "structure_is_from": "the Materials Project"}, {"formula": "Ta", "space_group": "P-42_1m", "share_of_atoms": 0.167, "formation_energy_eV_per_atom": -0.01, "lies_below_the_elements_reference": true, "structure_is_from": "the Materials Project"}], "energy_above_that_mixture_meV_per_atom": 94}, "run_times": {"relaxation_and_ground_state": ["The learned potential PET-OMat, first guess at the structure, which DFT may not use (6 atoms): 9 s on 4 vCPUs (AMD EPYC).", "r²SCAN single point, 9 runs: from 8 s (6 atoms, 480 k-points, spin-polarised, light settings) to 35 s (6 atoms, 972 k-points, spin-polarised) on 4 vCPUs, summing to 2.6 min.", "r²SCAN single point, 6 runs (spin-polarised): from 13 s (12 atoms, 240 k-points, light settings) to 39 s (24 atoms, 144 k-points, light settings) on 16 vCPUs (AMD EPYC), summing to 2.2 min.", "r²SCAN relaxation, 3 runs (spin-polarised): from 13 s (6 atoms, 384 k-points, 6 steps) to 31 s (12 atoms, 486 k-points, 5 steps) on 16 vCPUs (AMD EPYC), summing to 74 s.", "r²SCAN single point with band energies (6 atoms, 972 k-points, bands at 359 k-points, spin-polarised): 14 s on 16 vCPUs (AMD EPYC).", "r²SCAN single point with density of states (6 atoms, 256 k-points, 2,048-point k-mesh for the density of states, spin-polarised): 10 s on 16 vCPUs (AMD EPYC).", "r²SCAN+SOC single point with density of states (6 atoms, 256 k-points, 2,048-point k-mesh for the density of states): 25 s on 16 vCPUs (AMD EPYC).", "Together these used 79 vCPU-minutes."]}}